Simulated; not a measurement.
{"formula": "KNbH2Cl8", "space_group": "P-1", "property": "orbital make-up of the electronic states", "method": {"name": "r²SCAN+rVV10, with Löwdin's projections of the states", "program": "our DFT code", "known_error": "In our tests on 61 crystals, our DFT code and VASP agreed within 0.05 eV on a centre and 1 point on a share nine times in ten, but another choice of orbitals often changes a share by 10 to 60% of itself, and typically moves a centre by 0.1 eV, or by 0.3 for an early metal's d and 0.7 for a metal's p."}, "notes": ["Our DFT code projects the states on free atoms' orbitals, made orthogonal by Löwdin's method, and our own script averages over energy, so counts and shares are approximate.", "A shell's centre is the mean energy of the middle 80% of its filled states, over all its element's atoms, and its marks are the means around their 10% and 90% points. Its count includes its share of the bonds, so a formally empty shell has one too.", "Energies are from the valence-band top, and states are counted down to −12 eV, or −17 for K 3p, Nb 4d and Cl 3p. A shell may have gaps between its marks, so its centre is a mean and needn't be a level. Weight in a distant band can pull a mark far out, and the centre too.", "The shares of the highest filled and the lowest empty state are means over any states that are degenerate with them. Those within 0.3 eV can differ, since a flatter band nearby can outweigh that state.", "The rest of the states lies in shells that aren't named, such as most elements' outer s, or in no orbital, as between the atoms. Most metals' empty p shells aren't projected on, so their neighbours' counts and shares take in part of that weight.", "The remaining notes are on the crystal's structure and ground state.", "The gap of a halide in r²SCAN+rVV10 is typically 25 to 35% too narrow, by our tests."], "caution": "The crystal's structure or ground state is in some doubt; see the notes after the results.", "values": {"filled_shells": {"K 3p": {"electrons_per_atom": 6.0, "centre_eV": -11.24, "lower_mark_eV": -11.3, "upper_mark_eV": -11.2}, "Nb 4d": {"electrons_per_atom": 3.4, "centre_eV": null, "lower_mark_eV": null, "upper_mark_eV": -2.1}, "H 1s": {"electrons_per_atom": 0.4, "centre_eV": -4.72, "lower_mark_eV": -5.1, "upper_mark_eV": -4.3}, "Cl 3p": {"electrons_per_atom": 5.4, "centre_eV": -1.42, "lower_mark_eV": -3.6, "upper_mark_eV": -0.2}}, "shares_within_0.3_eV_of_the_valence_band_top_percent": {"Cl 3p": 99}, "shares_within_0.3_eV_of_the_conduction_band_bottom_percent": {"Nb 4d": 67, "Cl 3p": 29, "the rest": 4}, "shares_of_the_highest_filled_state_percent": {"Cl 3p": 99}, "shares_of_the_lowest_empty_state_percent": {"Nb 4d": 69, "Cl 3p": 26, "H 1s": 1, "the rest": 4}}, "structure": {"cell": {"a": 6.384, "b": 6.96, "c": 6.593, "alpha": 91.58, "beta": 94.8, "gamma": 99.74}, "sites": [["K", "1a", 0, 0, 0], ["Nb", "1e", 0.5, 0.5, 0], ["H", "2i", 0.3633, 0.8156, 0.6257], ["Cl", "2i", 0.1912, 0.8892, 0.5829], ["Cl", "2i", 0.1689, 0.4145, 0.8066], ["Cl", "2i", 0.3958, 0.7866, 0.1242], ["Cl", "2i", 0.3566, 0.3266, 0.2798]], "relaxed_in": "r²SCAN+rVV10", "starting_structure": "a calculated one from the Alexandria database"}, "ground_state": {"method": "r²SCAN+rVV10", "program": "our DFT code", "energy_above_hull_meV_per_atom": 8, "magnetic_order": "none"}, "notes_on_the_results": {"notes": ["Part of Nb 4d lies far down, among the s bands, which pull its lower mark down to −11.0 eV, and can pull its centre too, which comes out at −3.38 eV, so neither is given as a value.", "The highest energy at which K 3p holds most of the states is −11.21 eV, and the next band begins 6.05 eV above that.", "The remaining notes are on the crystal's structure and ground state.", "The crystal's relaxation moved far from the starting structure."]}, "run_times": {"this_property": ["Our DFT code, r²SCAN+rVV10 single point with density of states (12 atoms, 4×4×4 k-mesh, 648-point k-mesh for the density of states): 40 s on 16 vCPUs (Intel Xeon)."]}}